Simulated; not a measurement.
{"formula": "PaBr4", "space_group": "I4_1/amd", "property": "lattice thermal conductivity", "of": {"temperature_K": 600}, "method": {"name": "the phonons' Boltzmann equation by relaxation times, with three-phonon and isotope scattering but none by spins, and wave-like tunnelling between branches, on forces from r²SCAN+rVV10", "program": "The DFT code and phono3py 4.13, with our own scripts for the force constants", "known_error": "In our tests near 300 K, some in PBEsol, crystals that were too anharmonic for this method or had imaginary modes came out at 0.3 to 4 times the measured value."}, "notes": ["The forces are those of the antiferromagnetic state that was calculated, at 0 K. Heat that the spins carry is left out, and so is their scattering of phonons. That scattering would lower the lattice's part, above all where the spins are disordered. In our test at 300 K, MnF₂, MnO and MnTe, and NiO and Fe₂O₃ with a U, came out at 0.7 to 1.4 times their measured conductivities, but Cr₂O₃ at 3.4 times.", "Pa is taken as one isotope, and the defects that radioactive decay leaves in a real crystal, which lower its conductivity, are left out.", "The vibrations are calculated without spin–orbit coupling, which can shift them with such heavy atoms.", "The remaining notes are on the crystal's structure and ground state.", "Few compounds of Pa have been made, so a missing competing phase is likelier than usual.", "A partly filled 5f shell has several states in r²SCAN, and a calculation can end in one that is up to 0.1 eV per atom above the lowest, with another gap and another ranking of the magnetic orders.", "r²SCAN puts the filled 5f levels of protactinium too high and the empty ones too low, so the real gap may be much wider than r²SCAN's, as it was by 1.5 to 2 eV in our tests of three dioxides.", "With spin–orbit coupling a gap in r²SCAN+rVV10 is usually too narrow, so it needn't be nearer the real one than the gap without.", "r²SCAN+rVV10 can choose the wrong magnetic order, or give one to a crystal that really has none."], "caution": "Some of these results are doubtful; see the notes after them.", "values": {"conductivity_W_per_m_K": null}, "structure": {"origin_choice": 2, "cell": {"a": 8.846, "c": 7.978}, "sites": [["Pa", "4a", 0, 0.75, 0.125], ["Br", "16h", 0, 0.0621, 0.2012]], "relaxed_in": "r²SCAN+rVV10", "starting_structure": "a measured one from the Crystallography Open Database"}, "ground_state": {"method": "r²SCAN+rVV10", "program": "dft", "energy_above_hull_meV_per_atom": 0, "magnetic_order": "antiferromagnetic"}, "notes_on_the_results": {"notes": ["The conductivity isn't settled, since the fitted force constants give imaginary phonons, among them one of 10i cm⁻¹ at Γ, moving the atoms mostly perpendicular to c, with 100% of its kinetic energy on Br, which may be the fit's error or a real instability.", "With the imaginary modes simply left out, phono3py gives 0.54 W/(m K) at 600 K, as a mean over directions, with principal values from 0.38 to 0.62. That is by relaxation times and tunnelling, and without four-phonon scattering. It may be far off, and counts as no value. In our test in DFT, five real crystals with modes of up to 110i cm⁻¹ came out at 0.3 to 1.9 times their measured conductivities.", "Its harmonic spectrum, by frozen waves, isn't settled, since shifts of the atoms by about 0.003 Å changed the energy or the moments by more than harmonic forces allow. So its stability isn't known, and the same may have spoilt the numbers here.", "The remaining notes are on the crystal's structure and ground state.", "The ground state's moments on protactinium are the spins alone, without the orbital moments that spin–orbit coupling brings. The real moments on protactinium, and their order, may be quite different, or they may vanish."]}, "run_times": {"this_property": ["Drawing of randomly displaced supercells: 1 s on 4 vCPUs (Intel Xeon).", "r²SCAN+rVV10 single point, 86 runs (spin-polarised): from 20 s (30 atoms, 9 k-points) to 93 s (50 atoms, 12 k-points) on 16 vCPUs, summing to 65 min.", "PBEsol+U single point, 5 runs (10 atoms, spin-polarised): from 12 s (3×3×3 k-mesh, light settings) to 40 s (5×5×5 k-mesh) on 4 vCPUs (AMD EPYC), summing to 99 s.", "PBEsol+U search for the lowest filling of the orbitals, 2 runs (10 atoms, 2×2×2 k-mesh, spin-polarised, light settings): 6 to 78 s each on 4 vCPUs (AMD EPYC).", "PBEsol+U relaxation (10 atoms, 3×3×3 k-mesh, spin-polarised, 5 steps): 50 s on 4 vCPUs (AMD EPYC).", "PBEsol+U single point with band energies, 3 runs (10 atoms, 5×5×5 k-mesh, spin-polarised): from 43 s (bands at 9 k-points) to 58 s (bands at 37 k-points) on 4 vCPUs (AMD EPYC), summing to 2.4 min.", "PBEsol+U DFPT permittivity and Born charges with their ground state (10 atoms, 45 k-points, 96-point k-mesh for the field's response in a reduced basis, 240-point k-mesh for the sum of the electric susceptibility, spin-polarised): 2.4 min on 16 vCPUs (AMD EPYC).", "phono3py, harmonic phonons, after a fit of force constants to given forces (10 atoms, 882 q-points): 28 s on 16 vCPUs (AMD EPYC).", "phono3py, phonon Boltzmann transport by relaxation times with three-phonon scattering, after a fit of force constants to given forces (10 atoms, 882 q-points): 81 s on 16 vCPUs (AMD EPYC).", "Together these used 19 vCPU-hours."]}}